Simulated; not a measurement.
{"formula": "Sr3AlO4F", "space_group": "I4/mcm", "property": "refractive index and optical absorption", "method": {"name": "r²SCAN by independent particles, moved to HSE06's gap, without excitons, local fields, phonons or spin–orbit coupling", "program": "dft", "known_error": "In our tests on 54 crystals with direct gaps over 1.2 eV, it missed the refractive index measured below the gap by 3% on average, while Abbe numbers were about a quarter too high, and absorption near the edge was often only half the measured."}, "notes": ["The remaining notes are on the crystal's structure and ground state.", "The gap in r²SCAN is typically 20 to 30% too narrow, by our tests."], "structure": {"cell": {"a": 6.754, "c": 11.158}, "sites": [["Sr", "4a", 0, 0, 0.25], ["Sr", "8h", 0.1678, 0.6678, 0], ["Al", "4b", 0, 0.5, 0.25], ["O", "16l", 0.1426, 0.6426, 0.3517], ["F", "4c", 0, 0, 0]], "relaxed_in": "r²SCAN", "starting_structure": "a calculated one from the Materials Project"}, "values": {"refractive_index_at_long_wavelengths": 1.75, "electronic_permittivity": 3.07, "refractive_index_at_589_nm": 1.77, "refractive_index_at_589_nm_by_polarisation": {"across c": 1.78, "along c": 1.77}, "birefringence_at_long_wavelengths": 0.009, "birefringence_at_589_nm": 0.01, "abbe_number": 53, "onset_of_direct_absorption_at_1_per_μm_eV": 6.34, "onset_above_band_gap_eV": 0.42, "onset_of_direct_absorption_at_10_per_μm_eV": 7.16, "direct_absorption_at_589_nm_per_μm": 0, "efficiency_of_an_ideal_solar_cell_0.5_μm_thick_by_direct_absorption_percent": 0.0}, "ground_state": {"method": "r²SCAN", "program": "dft", "energy_above_hull_meV_per_atom": 0, "magnetic_order": "none"}, "notes_on_the_results": {"notes": ["Every transition is moved up by 0.89 eV, which makes the least direct gap 6.31 eV, as in HSE06. The band gap in HSE06 is 5.92 eV, and without phonons nothing is absorbed between the two.", "The transition across r²SCAN's least direct gap, at Γ, is allowed: its Kane energy 2|p|²/m is 2.8 eV, as a mean over polarisations (4.2 across c and 0.00 along c). That is summed over the 2 transitions within about 0.03 eV of the lowest.", "Some polarisation reaches 1 per μm at 6.32 eV, and at 6.48 eV all of them do, a spread of 0.16 eV. By axis, it is first reached at 6.32 eV across c and 6.48 eV along c.", "Up to 13 eV, the mean ε₂, smoothed, has peaks of 4.8 at 9.2 eV, 2.7 at 11.5 eV and 2.9 at 12.5 eV.", "The onsets share the error of HSE06's gap. In our tests on crystals other than halides to which it gave 4 to 6 eV, HSE06 missed 14 measured band gaps by 0.4 eV on average, nearly always too narrow, and 28 edges of absorption by as much, either way."]}, "run_times": {"this_property": ["HSE06 single point with band energies (18 atoms, 3×3×3 k-mesh, bands at 3 k-points): 49 s on 16 vCPUs (Intel Xeon).", "r²SCAN single point with independent-particle optics, 2 runs (18 atoms, 75 k-points): 9 s (1 k-point for the optics, 65 empty bands) and 97 s (85 empty bands) on 4 vCPUs (AMD EPYC).", "Together these used 20 vCPU-minutes."]}}